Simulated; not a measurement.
{"formula": "Ba3Cu2Ag4", "space_group": "C2/m", "property": "Bader charges", "method": {"name": "r²SCAN, with Bader's analysis of the density", "program": "our DFT code", "known_error": "In our tests on over 100 crystals, our DFT code's and VASP's mean charges of an element differed by 0.01 e in the median, and by about 0.3 e at most, in perchlorates, where our DFT code's match a calculation with all the electrons."}, "notes": ["A Bader charge is not an oxidation state: in a salt it's usually smaller, and in an alloy it also counts how the atoms share the space.", "Our own script averages the atoms' charges, and gives any maximum of the density on a bond between two like atoms of a non-metal or metalloid to those atoms.", "Electrons between the atoms, as in an electride, count as an atom's unless the density has a maximum there."], "structure": {"cell": {"a": 12.029, "b": 4.682, "c": 9.261, "beta": 103.94}, "sites": [["Ba", "2a", 0, 0, 0], ["Ba", "4i", 0.3328, 0, 0.3364], ["Cu", "4i", 0.3913, 0, 0.7207], ["Ag", "4i", 0.0576, 0, 0.3819], ["Ag", "4i", 0.282, 0, 0.9351]], "relaxed_in": "r²SCAN", "starting_structure": "a calculated one from the Alexandria database"}, "values": {"mean_charges_e": {"Ba": 1.25, "Cu": -0.5, "Ag": -0.69}, "mean_basin_volumes_Å3": {"Ba": 28.7, "Cu": 24.1, "Ag": 29.7}}, "ground_state": {"method": "r²SCAN", "program": "our DFT code", "energy_above_hull_meV_per_atom": 36, "magnetic_order": "none"}, "run_times": {"this_property": ["Our DFT code, r²SCAN single point with Bader charges (9 atoms, 384 k-points): 18 s on 16 vCPUs (AMD EPYC)."]}}